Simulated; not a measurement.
{"formula": "Ca3Ga2Si4", "space_group": "C2/m", "property": "relaxed structure and formation energy", "method": {"name": "r²SCAN", "program": "dft", "known_error": "On alloys and other crystals with few anions or none in our tests, it missed measured formation enthalpies by 0.05 eV per atom and volumes by 1.5% on average. Its competing phases and elements may have used any of our builds. Put on one zero, their energies agreed within 0.13 meV per atom in nine of ten, but about one magnetic run in fifty ended in another state."}, "notes": ["A learned potential took the relaxation's first steps, and DFT finished it. No distortion of lower symmetry was looked for, except any that an order of spins or orbitals brings, so the crystal may be unstable against one.", "The hull is built from a list of measured and predicted phases of these elements, in the same method. Most of those were relaxed by a learned potential and then loosely by DFT, which in a few left the potential's cell as it was.", "The states at the Fermi level are averaged over about 0.1 eV.", "A label such as Ca1 counts that element's sites, in the structure's order.", "The formation energy is relative to fcc Ca, α-Ga and diamond Si.", "Our list of phases has no other structure of this formula, so none was compared."], "values": {"formation_energy_eV_per_atom": -0.47, "energy_above_hull_meV_per_atom": 30, "cohesive_energy_eV_per_atom": 3.87, "band_gap_eV": 0.0, "states_at_fermi_level_per_eV_per_atom": 0.33, "unenhanced_sommerfeld_coefficient_mJ_per_K2_per_mol_of_atoms": 0.79, "density_g_per_cm3": 3.27, "volume_Å3_per_atom": 20.99, "magnetic_order": "none", "dimensions_of_bonding": 3, "is_polar": false, "nearest_neighbours_Å": {"Si–Si": 2.33, "Ga–Si": 2.37, "Ca–Si": 3.12, "Ca–Ga": 3.13}, "neighbours": {"Ca1": "4 Ga at 3.16 Å and 8 Si (2 at 3.18, 4 at 3.23 and 2 at 3.28 Å)", "Ca2": "8 Si at 3.12 to 3.31 Å and 4 Ga (1 at 3.13 and 3 at 3.29 Å)", "Ga": "3 Si (1 at 2.37 and 2 at 2.38 Å) and 6 Ca (1 at 3.13, 2 at 3.16 and 3 at 3.29 Å)", "Si1": "1 Si at 2.33 Å, 2 Ga at 2.38 Å and 6 Ca at 3.12 to 3.31 Å", "Si2": "2 Si at 2.34 Å, 1 Ga at 2.37 Å and 6 Ca at 3.14 to 3.23 Å"}, "lowest_mixture_of_other_formulas": [{"formula": "CaGaSi", "space_group": "P6_3/mmc", "share_of_atoms": 0.667, "formation_energy_eV_per_atom": -0.535, "structure_is_by_analogy": true}, {"formula": "CaSi2", "space_group": "R-3m", "share_of_atoms": 0.333, "formation_energy_eV_per_atom": -0.431, "structure_is_from": "the Materials Project"}], "energy_above_that_mixture_meV_per_atom": 30}, "structure": {"cell": {"a": 11.205, "b": 4.118, "c": 8.247, "beta": 96.74}, "sites": [["Ca", "2a", 0, 0, 0], ["Ca", "4i", 0.3327, 0, 0.3298], ["Ga", "4i", 0.3967, 0, 0.729], ["Si", "4i", 0.0645, 0, 0.3988], ["Si", "4i", 0.2769, 0, 0.9477]], "relaxed_in": "r²SCAN", "before_relaxation": {"source": "a calculated one from the Alexandria database", "space_group": "C2/m", "cell": {"a": 11.357, "b": 4.103, "c": 8.327, "beta": 95.98}, "sites": [["Ca", "2a", 0, 0, 0], ["Ca", "4i", 0.3322, 0, 0.3309], ["Ga", "4i", 0.4084, 0, 0.7394], ["Si", "4i", 0.0715, 0, 0.4076], ["Si", "4i", 0.2634, 0, 0.9324]]}}, "notes_on_the_results": {"notes": ["No moments survive from a start with parallel spins."]}, "run_times": {"relaxation_and_ground_state": ["The learned potential PET-MAD, first guess at the structure, which DFT may not use (9 atoms): 15 s on 4 vCPUs (AMD EPYC).", "r²SCAN single point, 2 runs (9 atoms): 12 s (200 k-points, light settings) and 15 s (48 k-points, spin-polarised) on 4 vCPUs (AMD EPYC).", "r²SCAN single point, 2 runs (9 atoms): 7 s (200 k-points, spin-polarised, light settings) and 10 s (480 k-points) on 16 vCPUs (AMD EPYC).", "r²SCAN relaxation, 2 runs (9 atoms): 10 s (225 k-points, 5 steps) and 15 s (240 k-points, 9 steps) on 16 vCPUs (AMD EPYC).", "r²SCAN single point with band energies (9 atoms, 240 k-points, bands at 347 k-points): 19 s on 16 vCPUs (AMD EPYC).", "Together these used 19 vCPU-minutes."]}}